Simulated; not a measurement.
{"formula": "Tl2AuBr5", "space_group": "C2/m", "property": "Mössbauer parameters", "of": {"nucleus": "197Au"}, "method": {"name": "r²SCAN+rVV10", "program": "dft", "known_error": "Those of linear gold(I) were 11 to 38% too small, and those of square-planar gold(III) up to 1.9 mm/s off, most of all where the measured one is near zero."}, "notes": ["Spin–orbit coupling is left out, which can move the gradients at and beside Tl and Au. In our tests it moved some heavy elements' by next to nothing, and Bi's in Bi₂Se₃ by over half."], "caution": "The crystal's structure or ground state is in some doubt; see the notes after the results.", "structure": {"cell": {"a": 9.498, "b": 9.207, "c": 7.265, "beta": 128.47}, "sites": [["Tl", "4i", 0.2938, 0, 0.7112], ["Au", "2a", 0, 0, 0], ["Br", "2d", 0, 0.5, 0.5], ["Br", "8j", 0.0047, 0.19, 0.7651]], "relaxed_in": "r²SCAN+rVV10", "starting_structure": "a calculated one from the Alexandria database"}, "values": {"sites": {"Au": {"isomer_shift_mm_per_s": null, "quadrupole_splitting_mm_per_s": 0.36, "Vzz_1e21_V_per_m2": 3.38, "asymmetry": 0.07, "Vzz_axis": "at 89° to its shortest bond (to Br)"}}}, "ground_state": {"method": "r²SCAN+rVV10", "program": "dft", "energy_above_hull_meV_per_atom": 20, "magnetic_order": "none"}, "notes_on_the_results": {"notes": ["The parameters are for atoms at rest. Velocities are for the γ ray of 77.3 keV. The splitting has the sign of eQVzz, for the ground level's tabulated quadrupole moment Q of +547 mb (Stone, IAEA, INDC(NDS)-0833, 2021).", "At Au the isomer shift comes out as +0.30 mm/s.", "By Löwdin's projections in the DFT code, Au's d orbitals hold 9.40 electrons, and dxy + dx²−y² − (dxz + dyz)/2 − dz² is −0.48, with z along the axis of Vzz. These counts move charge from anions to cations, so they compare only between sites with like neighbours, and to about 0.03 electron. A positive imbalance makes Vzz more positive, but uneven p orbitals, which aren't counted, often outweigh it.", "The isomer shift is against a source in Pt, from the density at the nucleus by a straight line that is fitted to the measured shifts of 12 sites. It misses those by nearly a fifth of their range, so the shift isn't given as a value.", "The remaining notes are on the crystal's structure and ground state.", "In our tests on compounds of Rh, Ir, Pd, Pt or Au with oxygen or a halogen, so narrow a gap in r²SCAN+rVV10 was typically 45 to 65% narrower than HSE06's, which may itself be too wide."]}, "run_times": {"this_property": ["r²SCAN+rVV10 single point with electric field gradients (8 atoms, 150 k-points): 35 s on 4 vCPUs (Intel Xeon).", "r²SCAN+rVV10 single point (8 atoms, 150 k-points): 29 s on 4 vCPUs (Intel Xeon).", "Together these used 4.3 vCPU-minutes."]}}